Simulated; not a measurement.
{"formula": "Ca4Bi6O13", "space_group": "Amm2", "property": "spontaneous polarisation and its reversal", "method": {"name": "r²SCAN, by the Berry phase along a path from a relaxed non-polar structure, at 0 K", "program": "The DFT code, with our own scripts for that structure, the path, the branch and the barrier", "known_error": "In our tests on 22 ferroelectric phases, the polarisation at 0 K was typically 28% from the one measured at finite temperature and usually too high, by half or more in all five with barriers under 5 meV per atom. At worst it was 6.6 times the measured one in SrBi₂Ta₂O₉ and 3.5 times in Sn₂P₂S₆, or 1.9 and 2.3 times other published values, which we took up only after seeing those misses. No measurement tests the barrier or the field."}, "notes": ["The polarisation is the change from the reference, a non-polar structure halfway to the reversed crystal, on the one branch that the Berry phase follows over 7 points of a path from there to the crystal, which are interpolated and not relaxed. It is the charge that this route carries, and one that moves other atoms, or turns whole molecules, can give another size or the opposite sign.", "The reference was relaxed with its symmetry held, and is given with its own axes, origin and order of sites.", "The shifts of the crystal's sites run from the reference to the crystal, and are measured from the mean of the O atoms.", "The reference is the top of the path. Another route could be easier.", "The ideal field comes from the path's steepest slope of the energy against the polarisation, with the whole crystal turning over at once. Real crystals switch at far lower fields, by moving the walls between domains, if they don't break down first.", "The search went on to far references, which take a large shear, or a shift of over 1.2 Å for some atom or 0.56 Å as a root mean square.", "References were sought only in the crystal's primitive cell. An antipolar order that needs a larger cell wasn't tried, and could lie far lower, even below the crystal.", "Where a cation has a lone pair, as Pb, Bi and Sn can, r²SCAN can greatly overstate the polar distortion, as it did in PbTiO₃ and Sn₂P₂S₆.", "The values leave out spin–orbit coupling.", "The remaining notes are on the crystal's structure and ground state.", "With spin–orbit coupling a gap in r²SCAN is usually too narrow, so it needn't be nearer the real one than the gap without."], "values": {"spontaneous_polarisation_μC_per_cm2": 71.6, "switching_barrier_upper_bound_meV_per_atom": 138, "polar_well_depth_upper_bound_meV_per_atom": 138, "ideal_switching_field_upper_bound_MV_per_cm": 30.1, "its_components_along_the_axes_μC_per_cm2": {"c": -71.6}, "quanta_between_branches_μC_per_cm2": {"c": 25.4}, "shifts_along_the_polarisation_Å": {"Ca": 0.82, "Bi1": 0.4, "Bi2": 0.53, "Bi3": 0.48, "O1": -0.18, "O2": -0.46, "O3": -0.4, "O4": 0.2, "O5": 0.28}, "reference_band_gap_eV": 2.17, "reference_energy_above_the_crystal_meV_per_atom": 138, "reference_structure": {"space_group": "Cmmm", "cell": {"a": 6.216, "b": 17.02, "c": 7.398}, "sites": [["Ca", "8n", 0, 0.2012, 0.2477], ["Bi", "4i", 0, 0.3966, 0], ["Bi", "4j", 0, 0.3936, 0.5], ["Bi", "4k", 0, 0, 0.2706], ["O", "2a", 0, 0, 0], ["O", "4i", 0, 0.2762, 0], ["O", "4j", 0, 0.2734, 0.5], ["O", "16r", 0.2491, 0.3943, 0.2528]]}}, "structure": {"cell": {"a": 7.229, "b": 17.476, "c": 5.935}, "sites": [["Ca", "8f", 0.2469, 0.2147, 0], ["Bi", "4c", 0.2722, 0, 0.0705], ["Bi", "4d", 0, 0.1118, 0.5495], ["Bi", "4e", 0.5, 0.1137, 0.5578], ["O", "2a", 0, 0, 0.1677], ["O", "4d", 0, 0.217, 0.7157], ["O", "4e", 0.5, 0.2203, 0.7059], ["O", "8f", 0.2432, 0.1536, 0.3559], ["O", "8f", 0.267, 0.0895, 0.84]], "relaxed_in": "r²SCAN", "starting_structure": "a calculated one from the Alexandria database"}, "ground_state": {"method": "r²SCAN", "program": "dft", "energy_above_hull_meV_per_atom": 4, "magnetic_order": "none"}, "notes_on_the_results": {"notes": ["The path has a gap at every point that was calculated.", "Another reference, in space group Cmmm, lies 171 meV per atom above the crystal. Its unrelaxed path's barrier is 171 meV per atom. By that route the polarisation would be 46.3 μC/cm² along −c, since other atoms end in other places, and so more or less charge is carried across the crystal.", "Another reference, in space group Cmmm, lies 188 meV per atom above the crystal. Its unrelaxed path's barrier is 188 meV per atom. By that route the polarisation would be 20.9 μC/cm² along −c, since other atoms end in other places, and so more or less charge is carried across the crystal.", "A far one, in space group Cmmm, lies 560 meV per atom above the crystal. It gives no polarisation, since it has no gap, or one under 0.15 eV, in r²SCAN (whose gaps are usually too narrow).", "The remaining notes are on the crystal's structure and ground state.", "Without spin–orbit coupling, a wide gap in r²SCAN of an oxide of Bi is typically within about 10% of the measured edge of absorption."]}, "run_times": {"this_property": ["r²SCAN relaxation, 5 runs (23 atoms): from 13 s (24 k-points, 9 steps) to 23 s (96 k-points, 6 steps) on 16 vCPUs (AMD EPYC), summing to 84 s.", "r²SCAN single point, 4 runs (23 atoms): from 10 s (120 k-points) to 19 s (240 k-points) on 16 vCPUs (AMD EPYC), summing to 53 s.", "r²SCAN single point with band energies, 6 runs (23 atoms, 24 k-points): from 11 s (bands at 31 k-points) to 16 s (bands at 50 k-points) on 16 vCPUs (AMD EPYC), summing to 78 s.", "r²SCAN single point with band energies (23 atoms, 24 k-points, bands at 17 k-points): 27 s on 4 vCPUs (AMD EPYC).", "r²SCAN single point with Berry-phase polarisation, 19 runs (23 atoms, 100 k-points): 31 to 68 s each on 4 vCPUs (AMD EPYC), summing to 16 min.", "Together these used 2.1 vCPU-hours."]}}